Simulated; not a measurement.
{"series": "A metal's adatom takes a ligand from the terrace and desorbs (the metal and its face: Pd on Pd(111); the element that it takes: Cl; its other ligands, which are O atoms: 0; the atoms of that element on the cell's terrace: 1)", "what_changes": "the atoms of that element that it already has", "about": "These values are gathered from the members' own records, and the series may have further members that aren't given here. A pair of members is compared in the methods that have both. The methods disagree on it if two put it in opposite orders, each by more than any stated margin, and it's otherwise too close to tell if one is within that margin. Signs are counted likewise. A percentage is null where the mean size is within the margin. Agreement between methods doesn't show that they're right.", "quantities": [{"quantity": "the barrier to the ligand's uptake, from the lowest earlier minimum, in eV", "methods_and_checks": ["Plane-wave PAW DFT on slabs in the DFT code, with no zero-point terms. A learned potential proposed the structures, r²SCAN+rVV10 converged them, and any other method is a single point on those. This sort of step hasn't been checked against measurements. In a related check of 14 measured bonds of H, O, Cl and I atoms to metals, r²SCAN+rVV10 overbound by a mean 12% (28% in the four with a halogen), where RPBE erred by 5%. The methods' agreement is therefore also counted without them. Each member's path starts from just one arrangement. So a difference of several tenths of an eV, or as much as a barrier itself, may only reflect the side from which the ligand comes, or a missed path."], "members": [{"member": "0", "note": "Its own record lists a doubt. The barrier's saddle is that of the approach across the terrace, with the new bond's atoms still 3.3 Å apart. The barrier counts from before a move of 1.5 Å to the path's start, whose own saddle wasn't located. ", "r²SCAN+rVV10": 0.18, "rev-vdW-DF2": 0.15, "RPBE": 0.16}, {"member": "1", "note": "Its own record lists a doubt. Its saddle is very loose, or another motion's. The barrier's saddle is that of the approach across the terrace, with the new bond's atoms still 3.9 Å apart.", "r²SCAN+rVV10": 0.14, "rev-vdW-DF2": 0.19, "RPBE": 0.22}], "agreement": {"margin": 0.03, "rev-vdW-DF2 against r²SCAN+rVV10": {"on_each_member's_sign": {"agree": 2, "disagree": 0}, "on_each_pair's_order": {"agree": 0, "disagree": 1}, "mean_difference": 0.01, "mean_absolute_difference_as_percent_of_the_mean_size": 25.0, "mean_absolute_difference_in_changes_between_members_as_percent_of_their_mean_size": 200.0}, "RPBE against r²SCAN+rVV10": {"on_each_member's_sign": {"agree": 2, "disagree": 0}, "on_each_pair's_order": {"agree": 0, "disagree": 1}, "mean_difference": 0.03, "mean_absolute_difference_as_percent_of_the_mean_size": 31.2, "mean_absolute_difference_in_changes_between_members_as_percent_of_their_mean_size": 250.0}}}, {"quantity": "the reaction energy of the ligand's uptake, to the lowest adsorbed product found, in eV", "methods_and_checks": ["Plane-wave PAW DFT on slabs in the DFT code, with no zero-point terms. A learned potential proposed the structures, r²SCAN+rVV10 converged them, and any other method is a single point on those. This sort of step hasn't been checked against measurements. In a related check of 14 measured bonds of H, O, Cl and I atoms to metals, r²SCAN+rVV10 overbound by a mean 12% (28% in the four with a halogen), where RPBE erred by 5%. The methods' agreement is therefore also counted without them."], "members": [{"member": "0", "note": "Its own record lists a doubt.", "r²SCAN+rVV10": 0.02, "rev-vdW-DF2": -0.05, "RPBE": -0.14}, {"member": "1", "note": "Its own record lists a doubt.", "r²SCAN+rVV10": -0.33, "RPBE": -0.2}]}, {"quantity": "the desorption energy of the lowest adsorbed product found, in eV", "methods_and_checks": ["Plane-wave PAW DFT on slabs in the DFT code, with no zero-point terms. A learned potential proposed the structures, r²SCAN+rVV10 converged them, and any other method is a single point on those. This sort of step hasn't been checked against measurements. In a related check of 14 measured bonds of H, O, Cl and I atoms to metals, r²SCAN+rVV10 overbound by a mean 12% (28% in the four with a halogen), where RPBE erred by 5%. The methods' agreement is therefore also counted without them."], "members": [{"member": "0", "note": "Its own record lists a doubt.", "r²SCAN+rVV10": 3.43, "rev-vdW-DF2": 3.19, "RPBE": 2.05}, {"member": "1", "note": "Its own record lists a doubt.", "r²SCAN+rVV10": 4.31, "rev-vdW-DF2": 3.75, "RPBE": 2.25}], "agreement": {"margin": 0.03, "all methods but RPBE": {"on_each_member's_sign": {"agree": 2, "disagree": 0}, "on_each_pair's_order": {"agree": 1, "disagree": 0}}, "all methods": {"on_each_member's_sign": {"agree": 2, "disagree": 0}, "on_each_pair's_order": {"agree": 1, "disagree": 0}}, "rev-vdW-DF2 against r²SCAN+rVV10": {"on_each_member's_sign": {"agree": 2, "disagree": 0}, "on_each_pair's_order": {"agree": 1, "disagree": 0}, "mean_difference": -0.4, "mean_absolute_difference_as_percent_of_the_mean_size": 10.3, "mean_absolute_difference_in_changes_between_members_as_percent_of_their_mean_size": 36.4}, "RPBE against r²SCAN+rVV10": {"on_each_member's_sign": {"agree": 2, "disagree": 0}, "on_each_pair's_order": {"agree": 1, "disagree": 0}, "mean_difference": -1.72, "mean_absolute_difference_as_percent_of_the_mean_size": 44.4, "mean_absolute_difference_in_changes_between_members_as_percent_of_their_mean_size": 77.3}}}, {"quantity": "the reaction energy, to the product in the gas, in eV", "methods_and_checks": ["Plane-wave PAW DFT on slabs in the DFT code, with no zero-point terms. A learned potential proposed the structures, r²SCAN+rVV10 converged them, and any other method is a single point on those. This sort of step hasn't been checked against measurements. In a related check of 14 measured bonds of H, O, Cl and I atoms to metals, r²SCAN+rVV10 overbound by a mean 12% (28% in the four with a halogen), where RPBE erred by 5%. The methods' agreement is therefore also counted without them."], "members": [{"member": "0", "note": "Its own record lists a doubt.", "r²SCAN+rVV10": 3.45, "rev-vdW-DF2": 3.14, "RPBE": 1.91}, {"member": "1", "note": "Its own record lists a doubt.", "r²SCAN+rVV10": 3.98, "rev-vdW-DF2": 3.51, "RPBE": 2.05}], "agreement": {"margin": 0.03, "all methods but RPBE": {"on_each_member's_sign": {"agree": 2, "disagree": 0}, "on_each_pair's_order": {"agree": 1, "disagree": 0}}, "all methods": {"on_each_member's_sign": {"agree": 2, "disagree": 0}, "on_each_pair's_order": {"agree": 1, "disagree": 0}}, "rev-vdW-DF2 against r²SCAN+rVV10": {"on_each_member's_sign": {"agree": 2, "disagree": 0}, "on_each_pair's_order": {"agree": 1, "disagree": 0}, "mean_difference": -0.39, "mean_absolute_difference_as_percent_of_the_mean_size": 10.5, "mean_absolute_difference_in_changes_between_members_as_percent_of_their_mean_size": 30.2}, "RPBE against r²SCAN+rVV10": {"on_each_member's_sign": {"agree": 2, "disagree": 0}, "on_each_pair's_order": {"agree": 1, "disagree": 0}, "mean_difference": -1.74, "mean_absolute_difference_as_percent_of_the_mean_size": 46.7, "mean_absolute_difference_in_changes_between_members_as_percent_of_their_mean_size": 73.6}}}]}